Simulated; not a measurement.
{"title": "Selective deposition: binding and first reactions of Ru(acac)₃ [tris(acetylacetonato)ruthenium] on hydroxylated monoclinic ZrO₂(-111), with 4.5 bridging OH per nm²", "notation": "A star marks what is bound to the surface. acac is acetylacetonato.", "series": [{"series": "Selective deposition: Ru(acac)₃ [tris(acetylacetonato)ruthenium] on each surface", "what_changes": "the surface"}, {"series": "Selective deposition: each precursor on hydroxylated monoclinic ZrO₂(-111), with 4.5 bridging OH per nm²", "what_changes": "the precursor"}], "method": {"slab": "The slab was cut from the bulk crystal, with 3 trilayers, of which the lowest is held. Water was split on it, at places that were sought with the learned potential PET-MAD and ranked in r²SCAN+rVV10. Its back has the same ending, which is held too. For this record DFT relaxed all but the 45 held atoms of the slab's 126 (Zr₃₆H₁₂O₇₈), in a periodic cell of 11.97 by 12.18 Å at 114° (1.33 nm²) that is 32.5 Å high.", "dft": "Plane-wave PAW DFT, with a cutoff of 540 eV (around which the plane waves fade out), the Γ point alone, Gaussian smearing of 0.01 eV and a dipole correction. Each gas is one molecule in a box, at the same cutoff. Structures were converged on r²SCAN+rVV10's own forces, to 0.03 eV/Å unless a doubt says otherwise, by our optimiser, in which a learned potential only chooses the next point. Each energy is then a single point with a search for lower electronic states, magnetic ones included. The values in HSE06-D3(BJ), optB88-vdW and rev-vdW-DF2 are such single points on r²SCAN+rVV10's structures, and not those methods' own minima or saddles. ωB97M-V was run only where r²SCAN+rVV10 gives the slab a gap of over 1.2 eV in all the states concerned.", "search_for_poses": "Poses of the whole molecule were proposed by the learned potential PET-MAD-S 1.6.0 and another learned potential, from 240 starts and by brief heating. DFT relaxed 7 of the lowest. The bound state is the lowest that stayed whole, of those and of the reactions' own starts, and a lower one may exist.", "search_for_reactions": "The sorts of reaction were chosen by rule, from the molecule's groups and the face's sites. Each was searched with the potential PET-MAD (PET-MAD-S 1.6, learned from r²SCAN without spin), with D3(BJ) added, from many docked starts at a few sites of each kind and from the lowest poses, by climbing from half-made bonds and by driving them. A second search with a learned potential proposed further paths. DFT followed the likeliest paths of the likeliest sorts, going by their tops and by how firmly their products are held. A product is its own path's, and a lower one may lie at another site. A saddle has a negative curvature in DFT, and was followed down on both sides. No barrier was searched for between the gas, the bound state and a path's own start. A lower path, or another reaction altogether, may exist.", "warnings": "The optimiser's points go through the program's interface for dynamics, which can warn of a trajectory's energy whenever the search jumps to an unrelated structure. A real change of electronic state at a given structure shows against its single point, and is then listed as a doubt.", "states": "All of these are r²SCAN+rVV10's, unless a key names another method. An atom's number is its place in the cell, and a bonded neighbour is any atom within about 1.3 times the sum of the covalent radii, which at a saddle can be a mere contact. Energies count from the surface before the step, with any arriving gas far away. An imaginary wavenumber is from DFT's curvature along a direction that the optimiser's model gave, so its size is a lower limit. Atoms' moments are Hirshfeld's. A slab's gap and edges are those of the whole thin slab at its k-points, surface states and underside included, so they aren't the material's own. Where a molecule has no bound empty level, its LUMO is a state of its box. The dipole is the whole cell's, and is positive where its positive end is on top. Lists of vibrations hold the other atoms still, and so can give a smaller imaginary one. Positions are those of the molecule and the atoms that hold it, with the vacuum along +z."}, "known_errors": ["This method's transition states missed our check against measurements: r²SCAN+rVV10 put 18 of 19, mostly of small molecules on silicon and metals, lower against the gas than experiments do, and was off by 0.38 eV on average (76% of their mean size, or 3.7 decades in a rate at 250 °C), and rev-vdW-DF2 by 0.30 eV (59%). A second check judged r²SCAN+rVV10's mean errors by pass marks that we fixed beforehand. Its measurements are mostly of small molecules, and its desorptions mostly of weakly bound ones, near 200 K. The 55 free-energy barriers to desorption from metals were 22% off, mostly too high, which passes, but is no better than guessing one value for all (rev-vdW-DF2 was 30% off, mostly too low, and misses). Without Au and Ag r²SCAN+rVV10's error is 32%, which would miss. The 31 on bare oxides and graphite were 18% off, which passes (rev-vdW-DF2 was 29% off, and misses). The 20 prefactors of desorption were 1.5 decades off, mostly too high, which only just passes, but is no better than guessing one value for all. The 16 free-energy barriers to a first reaction on metals were 26% off, mostly too low, which misses (rev-vdW-DF2 was 26% off, mostly too low, and misses). The 14 free-energy barriers to a layer's decomposition on metals were 51% off, mostly too high, which misses, and is no better than guessing one value for all (rev-vdW-DF2 was 50% off, and misses). The worst was four times too high, in a perfect layer that left its fragments no free site, and 3 more layers gave no value. The 10 chances that a precursor reacts at a collision were 4.2 decades off, too high in 8, which misses, and is no better than guessing one value for all (rev-vdW-DF2 was 4.0 decades off, too high in 8, and misses). About half of those references are our estimates from the dose that saturates a face, whereas the calculation is for its best site. The 12 chances that H₂ or CH₄ reacts at a collision with a metal were 1.6 decades off, too high in 12, which passes (rev-vdW-DF2 was 1.0 decades off, too high in 10, and passes). The 43 full layers' densities were 27% off, which misses. On metals the outcome was right for 42 of 43 molecules that react on heating, and 18 of 27 that leave whole, which misses. Another 5 of its slowest cases hadn't ended. No rate was checked for a precursor of Mo, Ru or Hf, on a native oxide, or for any precursor on a layer.", "In r²SCAN+rVV10, 39 bound states moved by 0.02 eV on average (1% of the binding), and by 0.2 eV at most. The tops of 34 fastest reactions moved by 0.11 eV (11% of the barrier): four were lower by 0.1 to 0.5 eV, and three were higher, the worst by 0.8 and 1.2 eV. Once a slower reaction's top fell by 0.5 eV, which made it the fastest. Both searches share their potentials and their rules for sites, so they can miss the same path.", "Outside the rates, energies are electronic ones, extrapolated to no smearing, with no zero-point, thermal or entropy terms and no spin–orbit coupling. They hold for this slab and coverage, and the slab's size wasn't varied for this case.", "The face is one ideal slab, without steps, defects or impurities other than any that its description names, and it carries one such molecule in each cell.", "These are calculated steps on ideal slabs, and no forecast of whether or where a film grows, even where the methods agree. A rule that we built on such steps called 22 of 50 published cases of selective deposition rightly (44%), where always saying “no selectivity” gets 25."], "doubts": ["Some of these results are doubtful; see the notes after them."], "binding": {"value": {"quantity": "adsorption energy, which is negative where it binds. With its sign turned it's the barrier to desorption, if none lies in the way of adsorption", "eV": {"r²SCAN+rVV10": -1.35, "HSE06-D3(BJ)": -1.64, "optB88-vdW": -1.48, "rev-vdW-DF2": -1.08}, "agreement": "The slab's 4 methods with dispersion agree on the sign, and span 0.56 eV, or 41% of r²SCAN+rVV10's value."}, "relaxed_poses_above_the_lowest_in_r²SCAN+rVV10_eV": "0.00, 0.79 (it reacted), 0.93, 0.93, 0.98, 0.98, 1.07. These are the relaxations' own energies, before any search for a lower magnetic state.", "held_by": "1 hydrogen bond between its O and the face's H", "shortest_distances_Å": {"its O to the face's H": 1.96}, "states": {"the surface alone": {"bonded_neighbours_Å": {"Zr101": "O80 1.98, O106 2.05, O95 2.09, O112 2.10, O110 2.22, O90 2.32", "Zr102": "O81 1.98, O108 2.05, O96 2.09, O114 2.10, O111 2.22, O88 2.32"}, "bader_charges_e": {"Zr101": 2.64, "Zr102": 2.64}, "gap_eV": {"r²SCAN+rVV10": 4.43, "HSE06-D3(BJ)": 5.56}, "band_edges_from_the_vacuum_eV": {"r²SCAN+rVV10": {"highest_filled": -6.52, "lowest_empty": -2.09}, "HSE06-D3(BJ)": {"highest_filled": -7.22, "lowest_empty": -1.67}}, "dipole_e_Å": 0.0}, "the free molecule": {"bonded_neighbours_Å": {"Ru127": "O134 1.99, O130 1.99, O144 1.99, O158 2.00, O162 2.01, O148 2.01", "C142": "H149 1.09, H151 1.09, H150 1.09, C143 1.50", "C161": "H167 1.09, H168 1.09, H169 1.09, C160 1.50"}, "bader_charges_e": {"Ru127": 1.73, "C142": 0.03, "C161": 0.03}, "moments_muB": {"molecule": 1.0, "Ru127": 0.79}, "homo_lumo_gap_eV": {"r²SCAN+rVV10": 0.85, "HSE06-D3(BJ)": 2.41}}, "the bound molecule": {"bonded_neighbours_Å": {"Zr101": "O80 1.97, O106 2.04, O95 2.08, O112 2.10, O110 2.23, O90 2.32", "Zr102": "O81 1.98, O108 2.05, O96 2.09, O114 2.09, O111 2.24, O88 2.31", "Ru127": "O144 1.99, O134 1.99, O130 1.99, O148 2.00, O158 2.01, O162 2.05", "C142": "H151 1.09, H149 1.09, H150 1.10, C143 1.50", "C161": "H169 1.09, H168 1.10, H167 1.10, C160 1.50"}, "bader_charges_e": {"Zr101": 2.63, "Zr102": 2.64, "Ru127": 1.7, "C142": -0.04, "C161": -0.04, "sum over the atoms from the gas": -0.03}, "moments_muB": {"cell": 1.0, "Ru127": 0.77}, "gap_eV": {"r²SCAN+rVV10": 0.89, "HSE06-D3(BJ)": 2.43}, "dipole_e_Å": 0.34}}, "vibrations": {"method": "r²SCAN+rVV10, harmonic, with imaginary wavenumbers written as negative", "moving_atoms": "C15H22O6Ru", "zero_point_energy_less_the_reactants_eV": 0.04, "wavenumbers_per_cm": [3494, 3192, 3186, 3181, 3138, 3137, 3136, 3132, 3131, 3098, 3093, 3091, 3089, 3088, 3054, 3033, 3030, 3028, 3022, 3005, 2992, 2952, 1579, 1571, 1557, 1555, 1543, 1535, 1514, 1506, 1482, 1478, 1474, 1467, 1465, 1464, 1463, 1462, 1460, 1451, 1434, 1407, 1395, 1385, 1383, 1381, 1379, 1372, 1365, 1291, 1286, 1284, 1226, 1226, 1216, 1093, 1045, 1044, 1042, 1040, 1039, 1036, 1035, 1034, 1031, 1028, 1019, 964, 959, 951, 949, 947, 944, 876, 840, 792, 791, 702, 694, 690, 678, 669, 665, 656, 641, 623, 568, 565, 557, 544, 477, 468, 455, 443, 438, 428, 361, 344, 317, 310, 274, 266, 264, 260, 253, 244, 237, 230, 224, 202, 198, 190, 183, 178, 175, 173, 125, 103, 97, 94, 81, 80, 73, 68, 66, 49, 43, 37, 27, 21, 18, 3]}, "positions_Å": "O80 4.54 2.88 12.43; O81 10.87 6.60 12.45; O88 8.77 7.46 13.70; O90 2.44 3.75 13.68; O95 6.59 3.87 14.27; O96 12.91 7.59 14.28; Zr101 4.60 3.26 14.37; Zr102 10.92 6.97 14.39; O106 4.18 5.22 14.75; O108 10.50 8.94 14.80; O110 5.84 1.47 14.86; O111 12.18 5.17 14.85; O112 3.32 1.77 15.10; O114 9.66 5.45 15.09; Ru127 8.04 5.42 19.52; C128 10.49 1.98 19.86; C129 9.97 3.36 20.12; O130 8.81 3.58 19.64; C131 10.74 4.28 20.84; C132 10.38 5.60 21.18; C133 11.29 6.41 22.06; O134 9.33 6.21 20.81; H135 10.61 1.85 18.78; H136 9.77 1.24 20.20; H137 11.45 1.80 20.35; H138 11.69 3.93 21.22; H139 10.74 6.71 22.96; H140 11.57 7.32 21.54; H141 12.18 5.86 22.35; C142 11.28 7.04 17.46; C143 9.86 6.93 17.91; O144 9.46 5.73 18.17; C145 9.09 8.08 18.04; C146 7.79 8.15 18.57; C147 6.98 9.39 18.36; O148 7.20 7.20 19.18; H149 11.49 7.98 16.93; H150 11.93 7.03 18.34; H151 11.57 6.17 16.87; H152 9.50 9.00 17.64; H153 6.24 9.50 19.16; H154 6.45 9.31 17.41; H155 7.61 10.27 18.31; C156 5.09 4.17 22.35; C157 5.77 4.38 21.03; O158 6.83 5.08 21.08; C159 5.21 3.82 19.87; C160 5.66 4.00 18.55; C161 4.84 3.41 17.45; O162 6.69 4.65 18.18; H163 4.22 3.52 22.27; H164 4.78 5.14 22.74; H165 5.80 3.75 23.06; H166 4.31 3.24 19.99; H167 4.45 4.24 16.84; H168 5.48 2.77 16.83; H169 4.00 2.82 17.81"}, "reactions": [{"sort": "exchange of its acac with the face's O–H", "equation": "O–H* + Ru(acac)₃ → O–Ru(acac)₂* + Hacac", "reacting_bonds": {"where_the_path's_search_began": "at an OH bonded to two Zr, with that group's own hydrogen", "bonds_to_form": ["H126–O130", "Ru127–O118"], "bonds_to_break": ["O118–H126"], "bonds_free_to_break_or_stay": ["Ru127–O130", "Ru127–O134"]}, "outcome": "Two saddles were found on the path. The product has a lower form, which a learned potential found and DFT relaxed, and the way to it wasn't calculated.", "doubts": ["Its rate, and any one energy for its whole equation, let the by-product leave as the product takes its settled form, which has more bonds to the face. No barrier to that was searched for, so the rate is an upper limit.", "Some of these results are doubtful; see the notes after them."], "values": [{"quantity": "barrier, from the bound molecule to the highest saddle", "eV": {"r²SCAN+rVV10": 0.85, "HSE06-D3(BJ)": 0.91, "optB88-vdW": 0.86, "rev-vdW-DF2": 0.99}, "agreement": "The slab's 4 methods with dispersion span 0.14 eV, or 16% of r²SCAN+rVV10's value."}, {"quantity": "energy of the highest saddle, from the reactants apart", "eV": {"r²SCAN+rVV10": -0.5, "HSE06-D3(BJ)": -0.74, "optB88-vdW": -0.62, "rev-vdW-DF2": -0.1}, "agreement": "The slab's 4 methods with dispersion agree on the sign, and span 0.64 eV, or 128% of r²SCAN+rVV10's value."}, {"quantity": "reaction energy with all the products on the surface, from the reactants apart", "eV": {"r²SCAN+rVV10": -1.44, "HSE06-D3(BJ)": -1.62, "optB88-vdW": -1.59, "rev-vdW-DF2": -1.08}, "agreement": "The slab's 4 methods with dispersion agree on the sign, and span 0.54 eV, or 38% of r²SCAN+rVV10's value."}, {"quantity": "reaction energy with the by-product in the gas, from the reactants apart", "eV": {"r²SCAN+rVV10": 0.4, "HSE06-D3(BJ)": 0.14, "optB88-vdW": 0.24, "rev-vdW-DF2": 0.52}, "agreement": "The slab's 4 methods with dispersion agree on the sign, and span 0.38 eV, or 95% of r²SCAN+rVV10's value."}, {"quantity": "the same, with the product in its settled form", "eV": {"r²SCAN+rVV10": -0.94, "HSE06-D3(BJ)": -1.29, "optB88-vdW": -0.95, "rev-vdW-DF2": -0.73}, "agreement": "The slab's 4 methods with dispersion agree on the sign, and span 0.56 eV, or 60% of r²SCAN+rVV10's value."}, {"quantity": "desorption energy of the by-product, which includes the surface's relaxation afterwards, with no barrier searched for", "eV": {"r²SCAN+rVV10": 1.84, "HSE06-D3(BJ)": 1.76, "optB88-vdW": 1.83, "rev-vdW-DF2": 1.6}, "agreement": "The slab's 4 methods with dispersion agree on the sign, and span 0.24 eV, or 13% of r²SCAN+rVV10's value."}], "notes": ["Where two minima follow each other on the path, the saddle between them wasn't located. They can differ in conformation or in bonding."], "states": [{"state": "the path's start", "is": "a minimum", "energy_eV": -1.08, "lengths_Å": {"H126–O130": 1.78, "Ru127–O118": 3.69, "O118–H126": 0.97, "Ru127–O130": 2.07, "Ru127–O134": 2.0}, "bonded_neighbours_Å": {"O118": "H126 0.97, Zr98 2.14, Zr105 2.48, Zr91 2.52", "H126": "O118 0.97", "Ru127": "O144 2.00, O148 2.00, O134 2.00, O158 2.01, O162 2.03, O130 2.07", "O130": "C129 1.28, Ru127 2.07", "O134": "C132 1.28, Ru127 2.00"}, "bader_charges_e": {"O118": -1.32, "H126": 0.62, "Ru127": 1.68, "O130": -1.19, "O134": -1.15, "sum over the atoms from the gas": -0.02}, "moments_muB": {"cell": 1.0, "Ru127": 0.76}, "gap_eV": {"r²SCAN+rVV10": 1.0, "HSE06-D3(BJ)": 2.54}, "dipole_e_Å": 0.66, "other_bonds_since_the_reactants": "Zr91–O118 formed"}, {"state": "saddle 1", "is": "a saddle", "energy_eV": -0.5, "lengths_Å": {"H126–O130": 1.63, "Ru127–O118": 2.67, "O118–H126": 0.97, "Ru127–O130": 2.38, "Ru127–O134": 2.03}, "angles_deg": {"O118–H126–O130": 148, "Ru127–O130–H126": 77, "H126–O118–Ru127": 74, "O130–Ru127–O118": 59, "O134–Ru127–O118": 128}, "imaginary_wavenumber_per_cm": 102, "bonded_neighbours_Å": {"O118": "H126 0.97, Zr98 2.17, Zr91 2.53", "H126": "O118 0.97", "Ru127": "O148 1.97, O144 2.00, O134 2.03, O158 2.04, O162 2.07, O130 2.38", "O130": "C129 1.27, Ru127 2.38", "O134": "C132 1.27, Ru127 2.03"}, "bader_charges_e": {"O118": -1.3, "H126": 0.61, "Ru127": 1.67, "O130": -1.21, "O134": -1.16}, "moments_muB": {"cell": 1.0, "Ru127": 0.79}, "gap_eV": {"r²SCAN+rVV10": 1.23, "HSE06-D3(BJ)": 2.68}, "dipole_e_Å": 0.69, "other_bonds_since_the_reactants": "Zr91–O118 and Zr105–O162 formed"}, {"state": "intermediate 1", "is": "a minimum", "energy_eV": -2.28, "lengths_Å": {"H126–O130": 1.73, "Ru127–O118": 2.0, "O118–H126": 0.99, "Ru127–O130": 3.79, "Ru127–O134": 2.02}, "bonded_neighbours_Å": {"O118": "H126 0.99, Ru127 2.00, Zr98 2.13", "H126": "O118 0.99", "Ru127": "O148 2.00, O118 2.00, O144 2.01, O158 2.01, O134 2.02, O162 2.02", "O130": "C129 1.27, Zr100 2.34", "O134": "C132 1.28, Ru127 2.02"}, "bader_charges_e": {"O118": -1.22, "H126": 0.63, "Ru127": 1.7, "O130": -1.27, "O134": -1.18}, "moments_muB": {"cell": 1.0, "Ru127": 0.78}, "gap_eV": {"r²SCAN+rVV10": 1.12, "HSE06-D3(BJ)": 2.7}, "dipole_e_Å": 0.67, "other_bonds_since_the_reactants": "Zr100–O130 and Zr105–O162 formed, and Zr105–O118 parted"}, {"state": "intermediate 2", "is": "a minimum", "energy_eV": -2.23, "lengths_Å": {"H126–O130": 1.75, "Ru127–O118": 2.01, "O118–H126": 0.98, "Ru127–O130": 3.81, "Ru127–O134": 2.02}, "other_bonds_since_the_reactants": "Zr100–O130 and Zr105–O162 formed, and Zr105–O118 parted"}, {"state": "saddle 2", "is": "a saddle", "energy_eV": -1.41, "lengths_Å": {"H126–O130": 1.0, "Ru127–O118": 1.93, "O118–H126": 1.93, "Ru127–O130": 3.7, "Ru127–O134": 2.05}, "angles_deg": {"O118–H126–O130": 143, "Ru127–O130–H126": 20, "H126–O118–Ru127": 92, "O130–Ru127–O118": 48, "O134–Ru127–O118": 80}, "imaginary_wavenumber_per_cm": 44, "bonded_neighbours_Å": {"O118": "Ru127 1.93, Zr98 2.02", "H126": "O130 1.00", "Ru127": "O118 1.93, O144 2.00, O158 2.01, O162 2.03, O148 2.03, O134 2.05", "O130": "H126 1.00, C129 1.33, Zr100 2.52", "O134": "C132 1.26, Ru127 2.05"}, "bader_charges_e": {"O118": -1.16, "H126": 0.67, "Ru127": 1.7, "O130": -1.24, "O134": -1.19}, "moments_muB": {"cell": 1.0, "Ru127": 0.75, "O118": 0.13}, "gap_eV": {"r²SCAN+rVV10": 0.95, "HSE06-D3(BJ)": 2.31}, "dipole_e_Å": 0.97, "other_bonds_since_the_reactants": "Zr100–O130 and Zr105–O162 formed, and Zr105–O118 parted"}, {"state": "the path's end", "is": "a minimum", "energy_eV": -1.44, "lengths_Å": {"H126–O130": 1.02, "Ru127–O118": 1.93, "O118–H126": 2.62, "Ru127–O130": 3.87, "Ru127–O134": 2.08}, "bonded_neighbours_Å": {"O118": "Ru127 1.93, Zr98 2.14, Zr105 2.42", "H126": "O130 1.02", "Ru127": "O118 1.93, O144 2.00, O158 2.01, O162 2.01, O148 2.04, O134 2.08", "O130": "H126 1.02, C129 1.33, Zr100 2.51", "O134": "C132 1.28, Ru127 2.08"}, "bader_charges_e": {"O118": -1.15, "H126": 0.66, "Ru127": 1.68, "O130": -1.23, "O134": -1.19}, "moments_muB": {"cell": 1.0, "Ru127": 0.71, "O118": 0.17}, "gap_eV": {"r²SCAN+rVV10": 1.04, "HSE06-D3(BJ)": 2.21}, "dipole_e_Å": 1.05, "other_bonds_since_the_reactants": "Zr100–O130 and Zr105–O162 formed"}, {"state": "the surface after the step", "is": "a minimum", "lengths_Å": {"Ru127–O118": 1.88}, "bonded_neighbours_Å": {"O118": "Ru127 1.88, Zr98 2.11", "Ru127": "O118 1.88, O162 1.98, O158 2.00, O144 2.02, O148 2.05"}, "bader_charges_e": {"O118": -1.13, "Ru127": 1.57}, "moments_muB": {"cell": 1.0, "Ru127": 0.74, "O118": 0.13}, "gap_eV": {"r²SCAN+rVV10": 1.07, "HSE06-D3(BJ)": 2.39}, "band_edges_from_the_vacuum_eV": {"r²SCAN+rVV10": {"highest_filled": -4.09, "lowest_empty": -3.02}, "HSE06-D3(BJ)": {"highest_filled": -4.83, "lowest_empty": -2.44}}, "dipole_e_Å": 0.63, "other_bonds_since_the_reactants": "Zr105–O162 formed, and Zr105–O118 parted"}, {"state": "the leaving gas", "is": "a molecule of C₅H₈O₂", "lengths_Å": {"H126–O130": 1.03}, "bonded_neighbours_Å": {"H126": "O130 1.03", "O130": "H126 1.03, C129 1.31", "O134": "C132 1.25"}, "bader_charges_e": {"H126": 0.64, "O130": -1.2, "O134": -1.2}, "homo_lumo_gap_eV": {"r²SCAN+rVV10": 4.08, "HSE06-D3(BJ)": 4.96}}, {"state": "the settled product", "bonded_neighbours_Å": {"O118": "Ru127 1.92, Zr98 1.99", "Ru127": "O118 1.92, O148 1.99, O144 2.01, O158 2.02, O162 2.06, O108 2.11"}, "bader_charges_e": {"O118": -1.11, "Ru127": 1.64}, "moments_muB": {"cell": 1.0, "Ru127": 0.78, "O118": 0.12}, "gap_eV": {"r²SCAN+rVV10": 0.88, "HSE06-D3(BJ)": 2.29}, "dipole_e_Å": 0.47}], "vibrations_at_its_top": {"method": "r²SCAN+rVV10, harmonic, with imaginary wavenumbers written as negative", "moving_atoms": "C15H24O9Ru", "zero_point_energy_less_the_reactants_eV": -0.0, "wavenumbers_per_cm": [3822, 3575, 3512, 3189, 3176, 3162, 3145, 3143, 3136, 3135, 3124, 3115, 3096, 3095, 3092, 3073, 3071, 3069, 3029, 3029, 3005, 3003, 2981, 2975, 1597, 1582, 1570, 1550, 1534, 1526, 1492, 1488, 1481, 1478, 1476, 1467, 1463, 1462, 1462, 1461, 1456, 1455, 1435, 1423, 1384, 1382, 1378, 1376, 1372, 1369, 1368, 1295, 1282, 1271, 1213, 1203, 1186, 1044, 1043, 1041, 1039, 1038, 1037, 1031, 1029, 1026, 1024, 1021, 1017, 961, 954, 944, 941, 937, 932, 896, 865, 797, 788, 774, 727, 704, 687, 681, 673, 669, 661, 654, 646, 637, 611, 580, 555, 545, 541, 494, 484, 470, 456, 452, 445, 426, 425, 414, 402, 384, 379, 371, 337, 335, 309, 301, 298, 290, 272, 270, 257, 250, 240, 235, 214, 209, 200, 192, 187, 181, 177, 160, 159, 154, 149, 138, 133, 104, 98, 96, 83, 76, 74, 70, 55, 47, 43, 35, 29, 19, -100]}, "positions_Å": {"saddle 1": "Zr91 -3.46 12.84 14.12; Zr98 -3.57 9.54 14.25; Zr105 -0.60 11.00 14.77; O118 -3.20 10.98 15.82; H126 -4.00 11.08 16.35; Ru127 -2.38 11.08 18.35; C128 -7.03 11.04 17.73; C129 -5.68 10.76 18.31; O130 -4.68 11.37 17.81; C131 -5.58 9.87 19.39; C132 -4.45 9.79 20.19; C133 -4.48 8.98 21.45; O134 -3.36 10.41 20.01; H135 -7.03 11.96 17.14; H136 -7.79 11.12 18.51; H137 -7.34 10.20 17.09; H138 -6.48 9.37 19.71; H139 -4.25 9.62 22.31; H140 -3.70 8.22 21.40; H141 -5.45 8.49 21.61; C142 -0.98 7.08 17.94; C143 -1.17 8.47 18.48; O144 -2.11 9.14 17.97; C145 -0.29 8.93 19.48; C146 -0.26 10.19 20.06; C147 0.68 10.48 21.19; O148 -0.98 11.21 19.74; H149 -1.87 6.75 17.39; H150 -0.12 7.05 17.26; H151 -0.76 6.36 18.73; H152 0.43 8.22 19.85; H153 1.16 11.44 21.05; H154 1.43 9.70 21.30; H155 0.11 10.54 22.12; C156 -2.43 15.37 18.05; C157 -1.90 13.98 18.11; O158 -2.73 13.09 18.44; C159 -0.53 13.72 17.84; C160 0.01 12.49 17.54; C161 1.48 12.26 17.68; O162 -0.72 11.45 17.19; H163 -2.86 15.65 19.01; H164 -3.25 15.38 17.32; H165 -1.69 16.10 17.74; H166 0.16 14.56 17.94; H167 2.05 13.19 17.60; H168 1.64 11.84 18.68; H169 1.83 11.53 16.96", "the surface after the step": "Zr98 -3.57 9.54 14.31; Zr105 -0.57 10.97 14.75; O118 -3.32 10.79 15.99; Ru127 -2.44 11.02 17.63; C142 -0.52 7.24 17.85; C143 -1.05 8.55 18.35; O144 -1.95 9.06 17.62; C145 -0.55 9.12 19.53; C146 -1.04 10.28 20.13; C147 -0.59 10.66 21.51; O148 -1.90 11.07 19.61; H149 -1.33 6.62 17.46; H150 0.18 7.45 17.03; H151 0.03 6.68 18.61; H152 0.19 8.55 20.08; H153 -0.20 11.68 21.49; H154 0.17 9.99 21.89; H155 -1.45 10.66 22.18; C156 -2.82 15.25 18.02; C157 -2.20 13.90 17.94; O158 -3.02 12.92 17.85; C159 -0.80 13.77 17.98; C160 -0.05 12.61 17.78; C161 1.43 12.63 17.99; O162 -0.52 11.45 17.44; H163 -3.40 15.32 18.95; H164 -3.53 15.37 17.20; H165 -2.09 16.06 17.98; H166 -0.24 14.67 18.19; H167 1.80 13.63 18.19; H168 1.67 11.97 18.83; H169 1.94 12.26 17.10"}, "notes_on_the_results": {"doubts": ["In saddle 1 the molecule comes within 2.6 Å of its periodic image, so the values are those of a crowded layer."]}}, {"sort": "a reaction in which its C bonds to the face's O", "equation": "Ru(acac)₃ → RuC₁₅H₂₁O₆*, with new covalent bonds", "reacting_bonds": {"where_the_path's_search_began": "as in a pose that reacted while it was relaxed", "bonds_to_form": ["C157–O107"], "pairs_that_the_search_drew_together": ["O158–Zr103"]}, "outcome": "Two saddles were found on the path.", "doubts": ["Some of these results are doubtful; see the notes after them."], "values": [{"quantity": "barrier, from the bound molecule to the highest saddle", "eV": {"r²SCAN+rVV10": 0.55, "HSE06-D3(BJ)": 0.59, "optB88-vdW": 0.58, "rev-vdW-DF2": 0.66}, "agreement": "The slab's 4 methods with dispersion span 0.11 eV, or 20% of r²SCAN+rVV10's value."}, {"quantity": "energy of the highest saddle, from the reactants apart", "eV": {"r²SCAN+rVV10": -0.8, "HSE06-D3(BJ)": -1.06, "optB88-vdW": -0.9, "rev-vdW-DF2": -0.42}, "agreement": "The slab's 4 methods with dispersion agree on the sign, and span 0.64 eV, or 80% of r²SCAN+rVV10's value."}, {"quantity": "reaction energy with all the products on the surface, from the reactants apart", "eV": {"r²SCAN+rVV10": -1.49, "HSE06-D3(BJ)": -1.95, "optB88-vdW": -1.48, "rev-vdW-DF2": -1.08}, "agreement": "The slab's 4 methods with dispersion agree on the sign, and span 0.87 eV, or 58% of r²SCAN+rVV10's value."}], "notes": ["Where two minima follow each other on the path, the saddle between them wasn't located. They can differ in conformation or in bonding."], "states": [{"state": "saddle 2", "is": "a saddle", "energy_eV": -0.8, "lengths_Å": {"C157–O107": 2.0, "O158–Zr103": 2.44}, "imaginary_wavenumber_per_cm": 238, "bonded_neighbours_Å": {"Zr103": "O82 2.03, O114 2.14, O111 2.14, O117 2.18, O86 2.19, O107 2.30, O158 2.44", "O107": "Zr100 2.18, Zr97 2.28, Zr103 2.30", "C157": "O158 1.32, C159 1.44, C156 1.51", "O158": "C157 1.32, Ru127 2.13, Zr103 2.44"}, "bader_charges_e": {"Zr103": 2.7, "O107": -1.26, "C157": 0.85, "O158": -1.24, "sum over the atoms from the gas": -0.16}, "moments_muB": {"cell": 1.0, "Ru127": 0.78}, "gap_eV": {"r²SCAN+rVV10": 0.78, "HSE06-D3(BJ)": 2.31}, "dipole_e_Å": 0.39, "other_bonds_since_the_reactants": "Zr93–O119 formed, and Zr103–O119 parted"}, {"state": "the path's end", "is": "a minimum", "energy_eV": -1.49, "lengths_Å": {"C157–O107": 1.44, "O158–Zr103": 2.22}, "bonded_neighbours_Å": {"Zr103": "O82 2.06, O111 2.08, O114 2.13, O117 2.16, O86 2.21, O158 2.22, O107 2.52", "O107": "C157 1.44, Zr100 2.24, Zr97 2.41, Zr103 2.52", "C157": "O158 1.42, O107 1.44, C159 1.51, C156 1.53", "O158": "C157 1.42, Ru127 2.09, Zr103 2.22"}, "bader_charges_e": {"Zr103": 2.69, "O107": -1.27, "C157": 0.98, "O158": -1.16, "sum over the atoms from the gas": -0.2}, "moments_muB": {"cell": 1.0, "Ru127": 0.77}, "gap_eV": {"r²SCAN+rVV10": 1.01, "HSE06-D3(BJ)": 2.56}, "dipole_e_Å": 0.08, "other_bonds_since_the_reactants": "Zr93–O119 formed, and Zr103–O119 parted"}], "notes_on_the_results": {"doubts": ["In saddle 2 the molecule comes within 2.5 Å of its periodic image, so the values are those of a crowded layer."]}}, {"sort": "scission of its Ru–acac bond", "equation": "Ru(acac)₃ → Ru(acac)₂* + acac*", "reacting_bonds": {"where_the_path's_search_began": "with the molecule's Ru brought to an OH bonded to two Zr, and its O to a Zr atom bonded to six O", "bonds_to_form": ["Ru127–O118", "O130–Zr102"], "bonds_to_break": ["Ru127–O130", "Ru127–O134"]}, "outcome": "Three saddles were found on the path.", "values": [{"quantity": "barrier, from the bound molecule to the highest saddle", "eV": {"r²SCAN+rVV10": 0.85, "HSE06-D3(BJ)": 0.97, "optB88-vdW": 0.87, "rev-vdW-DF2": 1.01}, "agreement": "The slab's 4 methods with dispersion span 0.16 eV, or 19% of r²SCAN+rVV10's value."}, {"quantity": "energy of the highest saddle, from the reactants apart", "eV": {"r²SCAN+rVV10": -0.5, "HSE06-D3(BJ)": -0.67, "optB88-vdW": -0.61, "rev-vdW-DF2": -0.07}, "agreement": "The slab's 4 methods with dispersion agree on the sign, and span 0.60 eV, or 120% of r²SCAN+rVV10's value."}, {"quantity": "reaction energy with all the products on the surface, from the reactants apart", "eV": {"r²SCAN+rVV10": -1.96, "HSE06-D3(BJ)": -2.24, "optB88-vdW": -1.99, "rev-vdW-DF2": -1.48}, "agreement": "The slab's 4 methods with dispersion agree on the sign, and span 0.76 eV, or 39% of r²SCAN+rVV10's value."}], "notes": ["Where two minima follow each other on the path, the saddle between them wasn't located. They can differ in conformation or in bonding."], "states": [{"state": "saddle 1", "is": "a saddle", "energy_eV": -0.5, "lengths_Å": {"Ru127–O118": 2.56, "O130–Zr102": 3.13, "Ru127–O130": 2.08, "Ru127–O134": 2.02}, "angles_deg": {"O130–Ru127–O118": 105, "O134–Ru127–O118": 131, "Ru127–O130–Zr102": 121}, "imaginary_wavenumber_per_cm": 36, "bonded_neighbours_Å": {"Zr102": "O81 2.00, O96 2.09, O108 2.09, O114 2.10, O111 2.26, O88 2.29", "O118": "H126 0.96, Zr98 2.09", "Ru127": "O158 1.99, O148 2.02, O134 2.02, O130 2.08, O162 2.12, O144 2.26", "O130": "C129 1.27, Ru127 2.08", "O134": "C132 1.28, Ru127 2.02"}, "bader_charges_e": {"Zr102": 2.65, "O118": -1.21, "Ru127": 1.66, "O130": -1.18, "O134": -1.12, "sum over the atoms from the gas": -0.06}, "moments_muB": {"cell": 1.0, "Ru127": 0.78}, "gap_eV": {"r²SCAN+rVV10": 1.4, "HSE06-D3(BJ)": 2.85}, "dipole_e_Å": 0.79, "other_bonds_since_the_reactants": "Zr105–O144 formed, and Zr105–O118 parted"}, {"state": "the path's end", "is": "a minimum", "energy_eV": -1.96, "lengths_Å": {"Ru127–O118": 1.99, "O130–Zr102": 2.17, "Ru127–O130": 3.23, "Ru127–O134": 4.27}, "bonded_neighbours_Å": {"Zr102": "O96 2.08, O114 2.09, O81 2.15, O130 2.17, O111 2.23, O88 2.29, O108 2.31", "O118": "H126 0.96, Ru127 1.99, Zr98 2.21", "Ru127": "O148 1.99, O118 1.99, O158 1.99, O162 2.01, O144 2.01, O108 2.17", "O130": "C129 1.28, Zr102 2.17", "O134": "C132 1.25"}, "bader_charges_e": {"Zr102": 2.71, "O118": -1.19, "Ru127": 1.66, "O130": -1.26, "O134": -1.23, "sum over the atoms from the gas": -0.26}, "moments_muB": {"cell": 1.0, "Ru127": 0.8}, "gap_eV": {"r²SCAN+rVV10": 1.19, "HSE06-D3(BJ)": 2.75}, "dipole_e_Å": 0.84, "other_bonds_since_the_reactants": "Zr105–O144 and O108–Ru127 formed, and Zr105–O118 parted"}]}], "rates": {"about": "Rates are by transition-state theory, from each named method's energies on r²SCAN+rVV10's structures, with a value for each temperature. The spread is the range of the methods' logarithms. rev-vdW-DF2 and optB88-vdW are close kin, so their agreement shows little. Gases are ideal, with their translation, rigid rotation, symmetry number and spin. Calculated vibrations are r²SCAN+rVV10's harmonic ones, of the whole molecule and of the surface's light atoms that it engages. A small imaginary one counts as real, and any under 50 cm⁻¹ is raised to that. Estimated vibrations come from a rule of ours, which turns a gas's rigid motions into soft vibrations and is fitted to calculated ones, so their prefactors are only typical ones. On 919 calculated states, most of them outside that fit, it misses the free energy's thermal part by 12% on average (about 13-fold in a rate at 280 °C), and by far more with bulky ligands, so it's shifted to match a like calculated state where there is one. Every site is taken to cover 0.2 nm², to match the calculated one, to ignore its neighbours and to trap each molecule that strikes it while it's empty. Desorption follows from that by detailed balance. “At once” marks a constant over kT/h, about 10¹³ s⁻¹, where this theory fails and no spread is given. A reaction's rate is how fast an unreacted site is converted for good, if that were its only reaction. A product can fall back until its by-product leaves, or until a further step uses it up, which is assumed to take a second. Only the time that a site spends unreacted is counted, so a rate can exceed that step's. The rate includes the wait for a molecule, so it can't exceed the collisions, and methods that all reach that limit may still differ on the barrier. Tunnelling, other conformers and a weakly bound molecule's free gliding are left out, so the spread isn't the whole error. These are single steps on an ideal face, and not rates of growth.", "celsius": [150, 250, 350, 450], "gas_pressure_Pa": 10, "log10_collisions_with_a_site_per_second": [4.1, 4.1, 4.0, 4.0], "the_whole_molecule": {"vibrations": "calculated", "entropy_of_adsorption_J_per_mol_K_at_250_C_and_1_bar": -245, "desorption": {"log10_prefactor_per_second_at_250_C": 20.6, "arrhenius_activation_energy_eV_at_250_C": {"r²SCAN+rVV10": 1.25, "rev-vdW-DF2": 0.98, "optB88-vdW": 1.38, "HSE06-D3(BJ)": 1.55}, "log10_rate_constant_per_second": {"r²SCAN+rVV10": [5.7, 8.6, 10.5, 11.9], "rev-vdW-DF2": [8.9, 11.1, 12.7, "at once"], "optB88-vdW": [4.2, 7.3, 9.4, 11.0], "HSE06-D3(BJ)": [2.2, 5.7, 8.1, 9.8], "spread": [6.7, 5.4, 4.6, null]}}, "log10_share_of_sites_taken_if_it_did_not_react": {"r²SCAN+rVV10": [-1.6, -4.5, -6.5, -7.9], "rev-vdW-DF2": [-4.8, -7.1, -8.6, -9.7], "optB88-vdW": [-0.3, -3.3, -5.4, -7.0], "HSE06-D3(BJ)": [0.0, -1.7, -4.1, -5.8], "spread": [4.8, 5.4, 4.5, 3.9]}}, "reactions": [{"equation": "O–H* + Ru(acac)₃ → O–Ru(acac)₂* + Hacac", "vibrations": "calculated", "over_its_transition_state_from_the_bound_molecule": {"log10_prefactor_per_second_at_250_C": 12.4, "arrhenius_activation_energy_eV_at_250_C": {"r²SCAN+rVV10": 0.82, "rev-vdW-DF2": 0.95, "optB88-vdW": 0.82, "HSE06-D3(BJ)": 0.88}, "log10_rate_constant_per_second": {"r²SCAN+rVV10": [2.7, 4.5, 5.8, 6.7], "rev-vdW-DF2": [1.0, 3.2, 4.7, 5.7], "optB88-vdW": [2.6, 4.4, 5.7, 6.7], "HSE06-D3(BJ)": [1.9, 3.9, 5.3, 6.3], "spread": [1.7, 1.3, 1.1, 1.0]}}, "log10_reverse_rate_constant_per_second": {"r²SCAN+rVV10": [2.2, 4.3, 5.7, 6.8], "rev-vdW-DF2": [1.7, 3.9, 5.4, 6.5], "optB88-vdW": [1.8, 4.0, 5.5, 6.6], "HSE06-D3(BJ)": [2.9, 4.9, 6.2, 7.2], "spread": [1.2, 1.0, 0.8, 0.7]}, "log10_chance_that_a_colliding_molecule_reacts_before_it_leaves": {"r²SCAN+rVV10": [-3.0, -4.1, -4.7, -5.2], "rev-vdW-DF2": [-7.9, -8.0, -8.0, -8.0], "optB88-vdW": [-1.6, -2.9, -3.7, -4.3], "HSE06-D3(BJ)": [-0.4, -1.8, -2.8, -3.5], "spread": [7.5, 6.2, 5.2, 4.5]}, "log10_rate_per_site_per_second_if_it_were_the_only_reaction": {"r²SCAN+rVV10": [1.1, 0.0, -0.7, -1.2], "rev-vdW-DF2": [-3.8, -3.9, -4.0, -4.0], "optB88-vdW": [2.2, 1.2, 0.3, -0.3], "HSE06-D3(BJ)": [1.9, 2.2, 1.2, 0.5], "spread": [6.0, 6.1, 5.2, 4.5]}}, {"equation": "Ru(acac)₃ → RuC₁₅H₂₁O₆*, with new covalent bonds", "note": "By r²SCAN+rVV10 at 150 °C its product mostly falls back, so its rate rests on the assumed further step, and would be higher if that is quicker.", "vibrations": "calculated", "over_its_transition_state_from_the_bound_molecule": {"log10_prefactor_per_second_at_250_C": 11.5, "log10_rate_constant_per_second": {"r²SCAN+rVV10": [5.3, 6.5, 7.3, 7.8], "rev-vdW-DF2": [4.0, 5.4, 6.4, 7.1], "optB88-vdW": [4.9, 6.1, 7.0, 7.6], "HSE06-D3(BJ)": [4.8, 6.0, 6.9, 7.5], "spread": [1.3, 1.1, 0.9, 0.7]}}, "log10_rate_per_site_per_second_if_it_were_the_only_reaction": {"r²SCAN+rVV10": [-1.2, -4.5, -6.7, -8.3], "rev-vdW-DF2": [-6.1, -8.5, -10.0, -11.2], "optB88-vdW": [-1.6, -4.6, -6.8, -8.4], "HSE06-D3(BJ)": [2.3, -0.1, -3.0, -5.1], "spread": [8.4, 8.4, 7.0, 6.1]}}, {"equation": "Ru(acac)₃ → Ru(acac)₂* + acac*", "note": "By r²SCAN+rVV10 at 350 °C its product mostly falls back, so its rate rests on the assumed further step, and would be higher if that is quicker.", "vibrations": "calculated and estimated", "over_its_transition_state_from_the_bound_molecule": {"log10_prefactor_per_second_at_250_C": 11.5, "log10_rate_constant_per_second": {"r²SCAN+rVV10": [1.6, 3.5, 4.8, 5.7], "rev-vdW-DF2": [-0.3, 2.0, 3.5, 4.6], "optB88-vdW": [1.4, 3.4, 4.7, 5.6], "HSE06-D3(BJ)": [0.2, 2.3, 3.8, 4.9], "spread": [1.9, 1.5, 1.3, 1.1]}}, "log10_rate_per_site_per_second_if_it_were_the_only_reaction": {"r²SCAN+rVV10": [0.0, -1.0, -2.9, -5.0], "rev-vdW-DF2": [-5.1, -5.2, -6.8, -8.4], "optB88-vdW": [1.1, -0.1, -2.6, -4.8], "HSE06-D3(BJ)": [0.2, 0.7, -0.8, -3.0], "spread": [6.2, 5.9, 6.0, 5.4]}}]}, "notes_on_the_results": {"doubts": ["Every OH bridges two Zr, whereas half of those on the like face of HfO₂ are terminal, so the two differ in their sites as well as their cation.", "The lowest pose, at -2.28 eV in r²SCAN+rVV10, has one of the molecule's own bonds open. It isn't taken as the bound molecule, as a reaction's path opens such a bond on its way. That can be easy, and a molecule that settles in that pose is held more firmly, and may face higher barriers, than is given."]}, "run_times": ["placing of the adsorbate's starts, by geometry alone: 11 s on 4 vCPUs (Intel Xeon).", "relaxations with a learned potential, and not DFT, 2 runs (169 atoms): 3 to 63 s each on one shared H100.", "anneals by molecular dynamics, and relaxations with a learned potential, and not DFT, 5 runs (154 to 169 atoms): 18 to 70 s each on one shared H100.", "search for poses with the learned potential PET-MAD-S 1.6.0 and D3 (169 atoms): 3,370 s on 16 vCPUs (AMD EPYC).", "r²SCAN+rVV10 relaxation, with the learned potential PET-MAD choosing the steps, 19 runs (126 to 169 atoms): 37 to 1,265 s each on 16 vCPUs (AMD EPYC, Intel Xeon).", "r²SCAN+rVV10 single point, with a search for lower electronic states, 41 runs (126 to 169 atoms): 90 to 798 s each on 16 vCPUs (AMD EPYC, Intel Xeon).", "r²SCAN+rVV10 relaxation of a molecule in the DFT code, with the learned potential PET-MAD choosing the steps (43 atoms): 376 s on 16 vCPUs (AMD EPYC).", "r²SCAN+rVV10 single point of a molecule in the DFT code, with a search for lower electronic states (43 atoms): 114 s on 16 vCPUs (AMD EPYC).", "search for the step's paths with the learned potential PET-MAD and D3(BJ), 2 runs (169 atoms): 11,921 to 15,561 s each on 32 vCPUs (AMD EPYC).", "first guesses at the step's saddles with the learned potential PET-MAD and D3(BJ), 2 runs (169 atoms): 968 to 1,382 s each on 16 vCPUs (AMD EPYC).", "searches for saddles and their ends with a learned potential, and not DFT, 6 runs (169 atoms): 52 to 1,101 s each on one shared H100.", "turning groups about their bonds, with no energies, 2 runs: 3 to 4 s each on 4 vCPUs (Intel Xeon).", "checks of the proposed structures with the learned potential PET-MAD and D3(BJ), 2 runs (169 atoms): 508 to 576 s each on 8 vCPUs (Intel Xeon).", "r²SCAN+rVV10 search for saddles and their ends in the DFT code, with the learned potential PET-MAD choosing the steps, 3 runs (169 atoms): 5,019 to 14,656 s each on 32 vCPUs (AMD EPYC, Intel Xeon).", "r²SCAN+rVV10 search for saddles and their ends in the DFT code, with the learned potential PET-MAD choosing the steps, 7 runs (169 atoms): 2,507 to 54,042 s each on 16 vCPUs (AMD EPYC, Intel Xeon).", "rev-vdW-DF2 single point, with a search for lower electronic states, 4 runs (126 to 169 atoms): 57 to 343 s each on 16 vCPUs (AMD EPYC, Intel Xeon).", "optB88-vdW single point, with a search for lower electronic states, 4 runs (126 to 169 atoms): 43 to 400 s each on 16 vCPUs (AMD EPYC, Intel Xeon).", "HSE06-D3(BJ) single point, with a search for lower electronic states, 3 runs (154 to 169 atoms): 966 to 1,244 s each on 16 vCPUs (AMD EPYC, Intel Xeon).", "rev-vdW-DF2 single point of a molecule in the DFT code, with a search for lower electronic states (43 atoms): 78 s on 16 vCPUs (AMD EPYC).", "optB88-vdW single point of a molecule in the DFT code, with a search for lower electronic states (43 atoms): 86 s on 16 vCPUs (AMD EPYC).", "HSE06-D3(BJ) single point of a molecule in the DFT code, with a search for lower electronic states (43 atoms): 18 s on one H200.", "HSE06-D3(BJ) single point, with a search for lower electronic states (126 atoms): 21 s on one H200.", "rev-vdW-DF2 single points on 4 structures in the DFT code, with a search for lower electronic states, 2 runs (169 atoms): 898 to 1,175 s each on 16 vCPUs (Intel Xeon).", "optB88-vdW single points on 4 structures in the DFT code, with a search for lower electronic states, 2 runs (169 atoms): 1,754 to 1,854 s each on 16 vCPUs (Intel Xeon).", "HSE06-D3(BJ) single points on 4 structures in the DFT code, with a search for lower electronic states, 2 runs (169 atoms): 6,782 to 9,500 s each on 16 vCPUs (Intel Xeon).", "r²SCAN+rVV10 relaxation of a molecule in the DFT code, with the learned potential PET-MAD choosing the steps (15 atoms): 32 s on 8 vCPUs (AMD EPYC).", "r²SCAN+rVV10 single point of a molecule in the DFT code, with a search for lower electronic states (15 atoms): 31 s on 8 vCPUs (AMD EPYC).", "rev-vdW-DF2 single point of a molecule in the DFT code, with a search for lower electronic states (15 atoms): 30 s on 8 vCPUs (AMD EPYC).", "optB88-vdW single point of a molecule in the DFT code, with a search for lower electronic states (15 atoms): 58 s on 8 vCPUs (Intel Xeon).", "HSE06-D3(BJ) single point of a molecule in the DFT code, with a search for lower electronic states (15 atoms): 87 s on 8 vCPUs (Intel Xeon).", "rev-vdW-DF2 single points on 6 structures in the DFT code, with a search for lower electronic states (169 atoms): 1,449 s on 16 vCPUs (Intel Xeon).", "optB88-vdW single points on 6 structures in the DFT code, with a search for lower electronic states (169 atoms): 1,235 s on 16 vCPUs (Intel Xeon).", "HSE06-D3(BJ) single points on 6 structures in the DFT code, with a search for lower electronic states (169 atoms): 5,090 s on 16 vCPUs (AMD EPYC).", "rev-vdW-DF2 single points on 7 structures in the DFT code, with a search for lower electronic states (169 atoms): 2,903 s on 16 vCPUs (Intel Xeon).", "optB88-vdW single points on 7 structures in the DFT code, with a search for lower electronic states (169 atoms): 2,770 s on 16 vCPUs (Intel Xeon).", "HSE06-D3(BJ) single points on 7 structures in the DFT code, with a search for lower electronic states (169 atoms): 9,525 s on 16 vCPUs (Intel Xeon).", "r²SCAN+rVV10 force constants by finite differences in the DFT code, 43 runs (43 to 169 atoms): 143 to 4,063 s each on 16 vCPUs (AMD EPYC, Intel Xeon).", "r²SCAN+rVV10 force constants by finite differences in the DFT code (15 atoms): 439 s on 8 vCPUs (AMD EPYC)."]}